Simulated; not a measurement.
{"formula": "Zr3RhAu2Al3", "space_group": "P-62m", "property": "Mössbauer parameters", "of": {"nucleus": "197Au"}, "method": {"name": "r²SCAN", "program": "dft", "known_error": "Those of linear gold(I) were 11 to 38% too small, and those of square-planar gold(III) up to 1.9 mm/s off, most of all where the measured one is near zero."}, "notes": ["Spin–orbit coupling is left out, which can move the gradients at and beside Au. In our tests it moved some heavy elements' by next to nothing, and Bi's in Bi₂Se₃ by over half.", "The line was fitted to shifts from −1.47 to +2.45 mm/s, so one outside that range may be further off."], "structure": {"cell": {"a": 6.753, "c": 4.12}, "sites": [["Zr", "3f", 0.4082, 0, 0], ["Rh", "1a", 0, 0, 0], ["Au", "2d", "1/3", "2/3", 0.5], ["Al", "3g", 0.7604, 0, 0.5]], "relaxed_in": "r²SCAN", "starting_structure": "a calculated one from the Alexandria database"}, "values": {"sites": {"Au": {"isomer_shift_mm_per_s": null, "quadrupole_splitting_mm_per_s": -1.13, "Vzz_1e21_V_per_m2": -10.6, "asymmetry": 0, "Vzz_axis": "along c"}}}, "ground_state": {"method": "r²SCAN", "program": "dft", "energy_above_hull_meV_per_atom": 0, "magnetic_order": "none"}, "notes_on_the_results": {"notes": ["The parameters are for atoms at rest. Velocities are for the γ ray of 77.3 keV. The splitting has the sign of eQVzz, for the ground level's tabulated quadrupole moment Q of +547 mb (Stone, IAEA, INDC(NDS)-0833, 2021).", "At Au the isomer shift comes out as +6.04 mm/s.", "By Löwdin's projections in the DFT code, Au's d orbitals hold 9.45 electrons, and dxy + dx²−y² − (dxz + dyz)/2 − dz² is +0.01, with z along the axis of Vzz. These counts move charge from anions to cations, so they compare only between sites with like neighbours, and to about 0.03 electron. A positive imbalance makes Vzz more positive, but uneven p orbitals, which aren't counted, often outweigh it.", "The isomer shift is against a source in Pt, from the density at the nucleus by a straight line that is fitted to the measured shifts of 12 sites. It misses those by nearly a fifth of their range, so the shift isn't given as a value."]}, "run_times": {"this_property": ["r²SCAN single point with electric field gradients (9 atoms, 2,880 k-points): 40 s on 4 vCPUs (Intel Xeon).", "r²SCAN single point with electric field gradients on a coarser k-mesh as a check (9 atoms, 1,600 k-points): 94 s on 4 vCPUs (Intel Xeon).", "r²SCAN single point (9 atoms, 768 k-points): 27 s on 4 vCPUs (AMD EPYC).", "Together these used 11 vCPU-minutes."]}}